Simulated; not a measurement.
{"formula": "La3Cu3Au", "space_group": "Imm2", "property": "Mössbauer parameters", "of": {"nucleus": "197Au"}, "method": {"name": "r²SCAN", "program": "dft", "known_error": "Those of linear gold(I) were 11 to 38% too small, and those of square-planar gold(III) up to 1.9 mm/s off, most of all where the measured one is near zero. These runs use the DFT code's usual PAW data, as the ground state did."}, "notes": ["The hyperfine field rests on the calculated magnetic order, leaves out its orbital and dipolar parts, which can be as large, and isn't given as a value. It has hardly been tested at this nucleus, and may be several times off.", "Spin–orbit coupling is left out, which can move the gradients at and beside Au. In our tests it moved some heavy elements' by next to nothing, and Bi's in Bi₂Se₃ by over half.", "The gradients are those of the magnetic state, whose order, uneven filling of the orbitals or slight distortion can give a site a gradient or an asymmetry that the structure's symmetry forbids.", "The line was fitted to shifts from −1.47 to +2.45 mm/s, so one outside that range may be further off."], "caution": "The crystal's structure or ground state is in some doubt; see the notes after the results.", "values": {"sites": {"Au": {"isomer_shift_mm_per_s": null, "quadrupole_splitting_mm_per_s": 3.25, "Vzz_1e21_V_per_m2": 29.8, "asymmetry": 0.4, "Vzz_axis": "along a", "contact_hyperfine_field_T": null}}}, "structure": {"cell": {"a": 3.914, "b": 4.326, "c": 19.998}, "sites": [["La", "2a", 0, 0, 0], ["La", "2a", 0, 0, 0.3695], ["La", "2b", 0, 0.5, 0.1804], ["Cu", "2a", 0, 0, 0.551], ["Cu", "2a", 0, 0, 0.8243], ["Cu", "2b", 0, 0.5, 0.6146], ["Au", "2b", 0, 0.5, 0.7461]], "relaxed_in": "r²SCAN", "starting_structure": "a calculated one from the Alexandria database"}, "ground_state": {"method": "r²SCAN", "program": "dft", "energy_above_hull_meV_per_atom": 51, "magnetic_order": "ferromagnetic", "kind_of_order_is_decided_in_this_method": false}, "notes_on_the_results": {"notes": ["The parameters are for atoms at rest. Velocities are for the γ ray of 77.3 keV. The splitting has the sign of eQVzz, for the ground level's tabulated quadrupole moment Q of +547 mb (Stone, IAEA, INDC(NDS)-0833, 2021).", "At Au the isomer shift comes out as +6.83 mm/s.", "At Au the calculation gives a contact hyperfine field of +0.9 T, counted as positive along the crystal's net spin moment.", "By Löwdin's projections in the DFT code, Au's d orbitals hold 9.60 electrons, and dxy + dx²−y² − (dxz + dyz)/2 − dz² is 0.00, with z along the axis of Vzz. These counts move charge from anions to cations, so they compare only between sites with like neighbours, and to about 0.03 electron. A positive imbalance makes Vzz more positive, but uneven p orbitals, which aren't counted, often outweigh it.", "The isomer shift is against a source in Pt, from the density at the nucleus by a straight line that is fitted to the measured shifts of 12 sites. It misses those by nearly a fifth of their range, so the shift isn't given as a value.", "The remaining notes are on the crystal's structure and ground state.", "The magnetic order is undecided, since a rougher run with opposed spins, which are slight within the atomic spheres, ended near or below parallel spins and wasn't followed up. DFT often gives a metal weak moments that the real one lacks, so this one's may not be real."]}, "run_times": {"this_property": ["r²SCAN single point with electric field gradients (7 atoms, 2,352 k-points, spin-polarised): 4.4 min on 16 vCPUs (Intel Xeon).", "r²SCAN single point with electric field gradients on a coarser k-mesh as a check (7 atoms, 1,296 k-points, spin-polarised): 2.2 min on 16 vCPUs (Intel Xeon).", "r²SCAN single point (7 atoms, 560 k-points, spin-polarised): 81 s on 16 vCPUs (AMD EPYC).", "Together these used 2.1 vCPU-hours."]}}